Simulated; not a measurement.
{"material": "amorphous SiO₂/largely crystalline HfO₂ with an oxide layer of Mg, at 10.9×10¹⁴ cations/cm²", "family": "thinner and thicker dipole layers between amorphous silica and largely crystalline hafnia", "design": {"dopant": "Mg", "codopant": null, "share": 50, "cations": 12}, "added_cations_1e14_per_cm2": {"Mg": 10.88}, "method": "Learned potentials made this structure. NEP89 quenched the two films, and PET-MAD relaxed them, and then, with every mass set to 25 u, melted the middle of the stack at 5000 K, held it at 3200 K for 4.5 ps, cooled it to 1400 K in 9 ps and then to 100 K, and relaxed it. r²SCAN at 500 eV (PAW, Γ point, dipole correction) then relaxed it for up to 12 steps, towards 0.12 eV/Å. Atoms tagged 0 stayed where the potentials put them, and those tagged 2 moved as one body. The undoped stacks' and crystalline oxides' values were calculated beforehand in the DFT code, with the same PAW files. A threshold shift is the vacuum step of a blank, which is the same stack with a layer of HfO₂, less this stack's. The blank's layer has as many cations as this one. What HSE06 adds to the blank is taken from a blank with eight. No cell was tested for whether bonds still join the silica to the hafnia.", "check_against_measurements": "At this dose the method failed its check. With La, Al and Y, mean shifts from the blank were 0.37 V off, where predicting no shift gives 0.29, though the three came out in the measured order. From the stack with no layer, which wasn't the check's zero, they were 0.20 V off. The measured values were interpolated or scaled from other doses, and the other elements and quantities are unchecked at this one. Measured with Mg alone, in other stacks: −0.2 V (Ritzenthaler et al., ICICDT 2015) and −0.5 V (Sato et al., VLSI Symposium 2008), both at unknown doses.", "limits": "There is no silicon channel, gate metal or fixed charge, and the layer was put at the interface by hand. The potentials have no explicit long-range electrostatics. PET-MAD's energies favour large dipoles more than r²SCAN's do, so it probably exaggerates differences between layers. The slab's free faces can set its gap. The melt's height is fixed by an assumed volume for each oxide, which the added thickness mostly repeats.", "note": "This is one small glass. Its step scatters from glass to glass by 0.6 to 1.2 V, depending on the layer, so only the mean of many is a prediction. A state's shares are as the DFT code divides it among the atoms, and another division would give other shares.", "zero_of_the_shifts": "The blank only adds HfO₂ to HfO₂, which should shift nothing, yet its vacuum step lies 0.41 ± 0.05 V from that of the stack with no layer, for an unknown cause. So the zero of these shifts is unsure by about that much, and those from the blank were mostly more negative than the measured ones.", "threshold_shift_of_all_cells_V": {"mean": -0.498, "standard_error": 0.091, "cells": 128, "mean_from_the_stack_with_no_layer": -0.088}, "r2SCAN": {"vacuum_step_hafnia_less_silica_eV": -1.448, "slab_gap_eV": 4.195, "highest_filled_state_shares": {"O": 0.95, "Si": 0.04, "Hf": 0.0, "Mg": 0.02}, "lowest_empty_state_shares": {"O": 0.42, "Si": 0.0, "Hf": 0.57, "Mg": 0.01}, "threshold_shift_V": 0.351, "largest_force_left_eV_per_angstrom": 0.078, "dopants": {"Mg": {"effective_coordination_number": 4.26, "oxygen_bond_angstrom": 2.007, "share_of_its_oxygens_on_Si": 0.51, "share_of_its_oxygens_on_Hf": 0.68}}, "Si_O_Si_bridges": 36, "oxygens_on_one_Si": 24, "O_O_bonds": 0}, "structure_from_the_learned_potentials": {"cell_angstrom": [10.5, 10.5, 29.0], "elements": "O O Si O Si Si Si O O O O Si O O O O O O O Si O Si O Si O Si Si O O Si O Si O O O O O Si O O Si O Si Si O O Si O O O O Si Si O O O Si O Si O O O O O O O O Si O Si Si O O O O O Hf O O Hf Hf Hf O O Hf O O O O O Hf O O Hf Hf Hf Hf O O O O O Hf O Hf O O O Hf O O O O O O O Hf Hf Hf Hf Hf O Hf Hf O O O O O O Hf O O Hf O O O Hf O O Hf O O O Mg Mg Mg Mg Mg Mg Mg O O O O O Mg O O O Mg Mg Mg Mg O O O O", "tags": "101011100100100101101010100100100100001110111010000001001110011101100010112121111111211222211212121111211221211222221111112121111111211112211111111111111111111111111111", "positions_angstrom": [[1.64, 10.341, 12.008], [4.858, 1.587, 7.551], [3.653, 7.158, 9.955], [4.294, 5.002, 6.629], [10.329, 3.588, 12.055], [2.495, 8.919, 12.06], [0.783, 7.16, 15.869], [9.667, 4.363, 6.034], [8.791, 8.791, 8.177], [0.28, 2.07, 12.177], [9.619, 6.216, 7.697], [8.195, 3.984, 6.654], [2.877, 5.756, 10.313], [8.882, 0.385, 5.082], [7.023, 5.058, 6.298], [9.484, 3.814, 10.666], [2.601, 3.229, 5.818], [3.505, 1.226, 9.869], [9.724, 0.289, 14.384], [2.325, 1.642, 5.918], [1.883, 7.669, 12.835], [7.65, 1.052, 5.928], [3.905, 9.609, 12.581], [9.894, 7.629, 8.433], [8.08, 1.296, 12.509], [5.708, 5.776, 6.886], [1.197, 8.036, 6.158], [9.122, 6.662, 12.284], [0.794, 8.129, 7.755], [0.125, 5.529, 6.603], [2.85, 8.413, 10.544], [8.999, 10.402, 8.183], [2.305, 1.253, 7.522], [7.351, 9.673, 14.112], [0.942, 1.291, 5.176], [7.701, 0.554, 7.48], [5.988, 5.991, 8.474], [3.509, 1.893, 8.428], [9.436, 4.155, 13.298], [1.056, 6.357, 17.242], [2.844, 4.762, 11.596], [0.524, 9.231, 5.305], [6.766, 2.187, 11.997], [6.486, 6.449, 9.934], [1.632, 0.486, 15.309], [8.339, 3.732, 8.251], [6.334, 6.446, 15.183], [3.242, 3.494, 8.438], [4.696, 9.592, 6.994], [5.389, 7.23, 6.224], [7.774, 2.646, 5.875], [4.857, 0.524, 6.293], [4.173, 8.086, 6.902], [7.532, 7.626, 10.332], [3.883, 7.493, 8.396], [3.593, 0.827, 5.309], [8.078, 3.753, 9.854], [1.987, 7.988, 19.606], [8.963, 7.804, 11.132], [1.544, 5.079, 7.263], [6.196, 0.616, 5.395], [9.198, 9.116, 12.024], [3.625, 3.357, 11.605], [10.12, 7.479, 10.029], [0.556, 6.672, 5.537], [9.244, 0.43, 9.646], [3.577, 5.424, 12.914], [10.387, 0.167, 5.662], [2.803, 8.039, 6.041], [2.924, 4.26, 7.033], [8.16, 0.593, 14.022], [10.269, 0.291, 7.273], [5.012, 2.73, 20.478], [8.405, 0.921, 21.083], [6.034, 4.516, 22.094], [2.329, 2.574, 17.381], [1.759, 6.262, 23.071], [2.839, 4.559, 19.063], [5.498, 1.218, 12.214], [1.277, 6.119, 19.195], [5.462, 6.346, 18.268], [4.327, 3.549, 13.851], [7.15, 2.566, 10.45], [8.403, 8.033, 21.139], [9.444, 1.014, 22.849], [7.682, 2.888, 19.543], [2.783, 0.982, 19.567], [6.032, 1.016, 22.101], [8.23, 2.764, 23.195], [3.089, 8.014, 23.032], [6.922, 6.268, 21.476], [4.663, 10.372, 15.462], [8.752, 4.318, 16.95], [1.76, 9.76, 23.074], [3.841, 7.991, 20.917], [6.923, 2.765, 21.476], [1.63, 2.693, 19.283], [8.228, 6.258, 23.191], [5.382, 4.265, 18.029], [9.822, 6.499, 19.182], [7.335, 9.72, 19.38], [0.215, 4.158, 19.308], [9.446, 4.514, 22.836], [5.277, 7.535, 14.497], [3.269, 0.832, 16.467], [3.085, 1.012, 23.022], [0.008, 2.756, 22.132], [7.274, 6.257, 19.342], [6.923, 9.766, 21.479], [8.439, 4.654, 21.108], [2.512, 6.116, 21.168], [8.228, 9.76, 23.202], [0.007, 6.261, 22.135], [0.006, 9.76, 22.144], [6.032, 8.016, 22.103], [0.72, 4.509, 23.908], [3.972, 4.506, 21.191], [3.987, 1.016, 21.227], [1.348, 9.966, 19.468], [8.787, 4.744, 18.985], [3.544, 1.108, 11.819], [4.542, 2.603, 15.774], [9.445, 8.014, 22.844], [3.646, 4.108, 16.991], [3.087, 4.516, 23.02], [7.492, 1.699, 14.988], [0.271, 6.107, 14.744], [2.525, 9.759, 21.247], [7.287, 1.347, 17.628], [4.674, 8.058, 18.897], [3.508, 6.476, 14.8], [4.937, 9.831, 20.64], [0.719, 1.014, 23.918], [8.738, 0.786, 18.977], [2.919, 4.519, 15.108], [10.092, 8.323, 15.778], [0.224, 1.251, 19.651], [1.758, 2.761, 23.069], [0.718, 8.008, 23.916], [4.943, 6.166, 20.495], [0.171, 10.234, 16.381], [6.634, 6.865, 16.714], [3.939, 6.155, 16.834], [2.532, 2.886, 21.19], [1.123, 1.064, 13.601], [8.654, 8.055, 19.21], [0.511, 6.316, 12.822], [5.916, 2.466, 18.603], [9.845, 0.407, 11.391], [8.797, 8.251, 13.944], [9.219, 5.068, 15.177], [5.459, 5.099, 14.904], [9.924, 9.533, 18.561], [1.895, 10.08, 17.556], [4.789, 0.927, 17.882], [5.123, 6.918, 10.67], [6.004, 1.121, 16.14], [7.766, 6.321, 14.409], [9.8, 1.295, 17.169], [6.401, 3.547, 12.845], [7.777, 5.122, 12.659], [5.451, 9.804, 18.686], [8.443, 2.459, 16.499], [5.342, 9.447, 13.93], [1.187, 4.611, 11.954], [7.287, 5.109, 10.501], [2.204, 7.8, 15.45], [3.025, 1.97, 13.572]]}, "structure_after_r2SCAN": {"cell_angstrom": [10.5, 10.5, 29.0], "elements": "O O Si O Si Si Si O O O O Si O O O O O O O Si O Si O Si O Si Si O O Si O Si O O O O O Si O O Si O Si Si O O Si O O O O Si Si O O O Si O Si O O O O O O O O Si O Si Si O O O O O Hf O O Hf Hf Hf O O Hf O O O O O Hf O O Hf Hf Hf Hf O O O O O Hf O Hf O O O Hf O O O O O O O Hf Hf Hf Hf Hf O Hf Hf O O O O O O Hf O O Hf O O O Hf O O Hf O O O Mg Mg Mg Mg Mg Mg Mg O O O O O Mg O O O Mg Mg Mg Mg O O O O", "tags": "101011100100100101101010100100100100001110111010000001001110011101100010112121111111211222211212121111211221211222221111112121111111211112211111111111111111111111111111", "positions_angstrom": [[1.559, 10.256, 12.009], [4.858, 1.587, 7.551], [3.598, 7.117, 9.933], [4.294, 5.002, 6.629], [10.247, 3.564, 12.039], [2.458, 8.864, 12.051], [0.601, 7.176, 15.826], [9.667, 4.363, 6.034], [8.791, 8.791, 8.177], [0.204, 2.046, 12.13], [9.619, 6.216, 7.697], [8.195, 3.984, 6.654], [2.79, 5.718, 10.23], [8.882, 0.385, 5.082], [7.023, 5.058, 6.298], [9.408, 3.796, 10.657], [2.601, 3.229, 5.818], [3.493, 1.18, 9.843], [9.565, 0.29, 14.325], [2.325, 1.642, 5.918], [1.946, 7.574, 12.871], [7.65, 1.052, 5.928], [3.857, 9.57, 12.531], [9.894, 7.629, 8.433], [7.958, 1.259, 12.442], [5.708, 5.776, 6.886], [1.197, 8.036, 6.158], [9.033, 6.629, 12.255], [0.794, 8.129, 7.755], [0.125, 5.529, 6.603], [2.764, 8.349, 10.532], [8.999, 10.402, 8.183], [2.305, 1.253, 7.522], [7.216, 9.624, 14.048], [0.942, 1.291, 5.176], [7.701, 0.554, 7.48], [5.988, 5.991, 8.474], [3.509, 1.893, 8.428], [9.342, 4.109, 13.28], [0.832, 6.322, 17.173], [2.741, 4.722, 11.513], [0.524, 9.231, 5.305], [6.661, 2.18, 11.944], [6.432, 6.436, 9.941], [1.452, 0.462, 15.255], [8.339, 3.732, 8.251], [6.141, 6.406, 15.111], [3.242, 3.494, 8.438], [4.696, 9.592, 6.994], [5.389, 7.23, 6.224], [7.774, 2.646, 5.875], [4.857, 0.524, 6.293], [4.173, 8.086, 6.902], [7.463, 7.625, 10.323], [3.883, 7.493, 8.396], [3.593, 0.827, 5.309], [8.015, 3.738, 9.838], [1.695, 8.003, 19.526], [8.893, 7.785, 11.114], [1.544, 5.079, 7.263], [6.196, 0.616, 5.395], [9.132, 9.086, 12.016], [3.475, 3.297, 11.535], [10.075, 7.463, 10.034], [0.556, 6.672, 5.537], [9.23, 0.435, 9.64], [3.507, 5.383, 12.804], [10.387, 0.167, 5.662], [2.803, 8.039, 6.041], [2.924, 4.26, 7.033], [7.999, 0.556, 13.953], [10.269, 0.291, 7.273], [4.733, 2.746, 20.379], [8.123, 0.938, 20.976], [5.751, 4.533, 21.988], [2.076, 2.585, 17.269], [1.476, 6.279, 22.964], [2.561, 4.573, 18.964], [5.38, 1.236, 12.184], [0.999, 6.123, 19.138], [5.185, 6.36, 18.156], [4.193, 3.546, 13.779], [7.056, 2.558, 10.396], [8.128, 8.054, 21.032], [9.161, 1.031, 22.742], [7.405, 2.918, 19.459], [2.503, 1.006, 19.46], [5.749, 1.032, 21.995], [7.947, 2.78, 23.089], [2.806, 8.031, 22.926], [6.639, 6.285, 21.369], [4.478, 10.367, 15.413], [8.535, 4.32, 16.867], [1.476, 9.776, 22.968], [3.555, 8.004, 20.809], [6.639, 2.782, 21.37], [1.362, 2.712, 19.174], [7.945, 6.275, 23.085], [5.09, 4.288, 17.953], [9.55, 6.525, 19.072], [7.06, 9.739, 19.274], [-0.063, 4.174, 19.25], [9.163, 4.531, 22.73], [5.096, 7.492, 14.405], [3.06, 0.836, 16.41], [2.802, 1.029, 22.916], [-0.276, 2.773, 22.026], [6.992, 6.258, 19.248], [6.639, 9.783, 21.373], [8.16, 4.683, 21.005], [2.228, 6.125, 21.069], [7.944, 9.777, 23.095], [-0.276, 6.278, 22.029], [-0.277, 9.777, 22.038], [5.748, 8.033, 21.996], [0.436, 4.526, 23.802], [3.694, 4.52, 21.086], [3.703, 1.029, 21.121], [1.072, 9.985, 19.382], [8.526, 4.768, 18.895], [3.442, 1.066, 11.788], [4.333, 2.616, 15.716], [9.161, 8.031, 22.738], [3.379, 4.132, 16.878], [2.804, 4.533, 22.914], [7.291, 1.655, 14.894], [0.117, 6.146, 14.663], [2.253, 9.787, 21.151], [7.062, 1.406, 17.531], [4.374, 8.062, 18.789], [3.288, 6.514, 14.662], [4.657, 9.84, 20.535], [0.436, 1.031, 23.811], [8.478, 0.803, 18.879], [2.726, 4.539, 14.967], [9.885, 8.312, 15.741], [-0.053, 1.279, 19.562], [1.475, 2.778, 22.962], [0.435, 8.025, 23.81], [4.658, 6.184, 20.397], [-0.042, 10.241, 16.304], [6.412, 6.868, 16.635], [3.713, 6.169, 16.701], [2.249, 2.9, 21.088], [1.033, 1.049, 13.55], [8.381, 8.076, 19.1], [0.437, 6.328, 12.755], [5.652, 2.499, 18.51], [9.762, 0.379, 11.396], [8.649, 8.195, 13.91], [9.09, 5.072, 15.125], [5.287, 5.052, 14.852], [9.659, 9.552, 18.476], [1.654, 10.082, 17.491], [4.561, 0.938, 17.833], [5.053, 6.864, 10.671], [5.792, 1.144, 16.061], [7.587, 6.286, 14.348], [9.587, 1.306, 17.077], [6.311, 3.544, 12.784], [7.684, 5.09, 12.626], [5.183, 9.788, 18.588], [8.243, 2.467, 16.382], [5.223, 9.41, 13.924], [1.089, 4.603, 11.911], [7.234, 5.095, 10.496], [2.013, 7.831, 15.437], [2.9, 1.937, 13.524]]}, "run_times": ["melt and quench of 2 cells with the learned potential PET-MAD, 64 runs (168 atoms): 2,048 to 5,435 s each on 4 vCPUs (AMD EPYC, Intel Xeon).", "r²SCAN relaxation, 128 runs (168 atoms): 111 to 1,016 s each on 16 vCPUs (AMD EPYC, Intel Xeon).", "HSE06 single point, 4 runs (168 atoms): 385 to 671 s each on 16 vCPUs (AMD EPYC, Intel Xeon)."]}